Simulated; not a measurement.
{"formula": "CsEuZnTe3", "space_group": "Cmcm", "property": "band gap", "method": {"name": "HSE06, without phonons or spin–orbit coupling", "program": "dft", "known_error": "In our tests HSE06 left no gap in two magnets that are measured to have one of about 1 eV or more."}, "notes": ["The calculation keeps the crystal's symmetry, so it could miss a gap that needs orbitals or charges to order, or atoms to pair.", "The remaining notes are on the crystal's structure and ground state.", "r²SCAN puts Eu's filled 4f levels too high, which narrows the gap of a compound of divalent Eu or closes it, and its volume can be 5% too small."], "caution": "The crystal's structure or ground state is in some doubt; see the notes after the results.", "values": {"band_gap_eV": 0.0}, "structure": {"cell": {"a": 4.444, "b": 16.585, "c": 11.994}, "sites": [["Cs", "4c", 0, 0.2601, 0.25], ["Eu", "4a", 0, 0, 0], ["Zn", "4c", 0, 0.5433, 0.25], ["Te", "4c", 0, 0.9456, 0.25], ["Te", "8f", 0, 0.3727, 0.5629]], "relaxed_in": "r²SCAN+rVV10", "starting_structure": "a calculated one, made by putting other elements into a structure from the Materials Project or the Crystallography Open Database and relaxing it with the learned potential PET-OMat"}, "ground_state": {"method": "r²SCAN+rVV10", "program": "dft", "energy_above_hull_meV_per_atom": 33, "band_gap_eV": 0.0, "band_gap_with_spin_orbit_eV": 0.0, "magnetic_order": "antiferromagnetic", "kind_of_order_is_decided_in_this_method": false}, "notes_on_the_results": {"notes": ["The remaining notes are on the crystal's structure and ground state.", "The magnetic order is undecided, since the lowest states are too close to rank with confidence.", "r²SCAN+rVV10 can choose the wrong magnetic order in a metal."]}, "run_times": {"this_property": ["HSE06 single point with band energies, 2 runs (24 atoms, 10 k-points, bands at 9 k-points, spin-polarised): 3.3 to 3.6 min each on 32 vCPUs (Intel Xeon).", "PBEsol+U single point, 2 runs (24 atoms, 4 k-points, spin-polarised): 23 to 25 s each on 4 vCPUs (Intel Xeon).", "PBEsol+U search for the lowest filling of the orbitals (24 atoms, 4 k-points, spin-polarised, light settings): 5.9 min on 4 vCPUs (Intel Xeon).", "Together these used 4.1 vCPU-hours."]}}